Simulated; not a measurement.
{"formula": "Ni2PdPt6", "space_group": "C2/m", "property": "magnetic ground state among collinear orders", "method": {"name": "r²SCAN", "program": "dft", "known_error": "On metals of V to Ni other than oxides and halides in our tests, it told rightly whether a magnet has a net moment or is an antiferromagnet in 82 of 96, made strong magnets' net moments 14% too large on average, and gave moments to 13 of 22 that have no magnetic order. Its competing phases and elements may have used any of our builds. Put on one zero, their energies agreed within 0.13 meV per atom in nine of ten, but about one magnetic run in fifty ended in another state."}, "notes": ["The moments are spins alone, and a site's is that within a sphere whose radius is about 0.4 of its atom's shortest bond.", "A label such as Pt1 counts that element's sites, in the structure's order.", "The values with spin–orbit coupling rest on a further run, with no atom moved and the spins started along c. All the others leave it out.", "Plain r²SCAN's moments in the antiferromagnetic metals that we tested were about right where the measured ones are large, but 1 to 2 μB too high where those are about 2 μB or less. Plain r²SCAN also gives moments, small or large, to many metals that have no magnetic order."], "caution": "Some of these results are doubtful; see the notes after them.", "structure": {"cell": {"a": 14.162, "b": 2.747, "c": 8.197, "beta": 125.06}, "sites": [["Ni", "4i", 0.3352, 0, 0.6669], ["Pd", "2a", 0, 0, 0], ["Pt", "4i", 0.0053, 0, 0.3348], ["Pt", "4i", 0.3234, 0, 0.3407], ["Pt", "4i", 0.3347, 0, 0.9983]], "relaxed_in": "r²SCAN", "starting_structure": "a calculated one from the Alexandria database"}, "values": {"magnetic_order": "antiferromagnetic", "kind_of_order_is_decided_in_this_method": true, "net_moment_μB_per_formula_unit": 0.0, "site_moments_μB": {"Ni": [1.24, -1.24], "Pd": [0.12, -0.12], "Pt1": [0.15, -0.15], "Pt2": [0.24, -0.24], "Pt3": [0.09, -0.09]}, "with_spin_orbit": {"sizes_of_spin_moments_μB": {"Ni": 1.21, "Pt": {"from": 0.08, "to": 0.23}}}, "without_it_on_the_same_k_points": {"sizes_of_spin_moments_μB": {"Ni": 1.23, "Pt": {"from": 0.1, "to": 0.24}}}, "list_of_orders": [{"order": "the ground state's order (spins opposed in none of the Ni–Ni pairs at 2.75 Å, none at 2.76 Å, none at 4.72 Å and all at 6.65 Å)", "energy_meV_per_magnetic_atom": -24}, {"order": "spins opposed in none of the Ni–Ni pairs at 2.75 Å, none at 2.76 Å, all at 4.72 Å and all at 6.65 Å", "energy_meV_per_magnetic_atom": -6.8}, {"order": "parallel spins", "energy_meV_per_magnetic_atom": 0}, {"order": "spins opposed in none of the Ni–Ni pairs at 2.75 Å, all at 2.76 Å, all at 4.72 Å and none at 6.65 Å", "energy_meV_per_magnetic_atom": 5.7}, {"order": "spins opposed in all of the Ni–Ni pairs at 2.75 Å, half at 2.76 Å, all at 4.72 Å and none at 6.65 Å", "energy_meV_per_magnetic_atom": 31}]}, "ground_state": {"method": "r²SCAN", "program": "dft", "energy_above_hull_meV_per_atom": 5}, "notes_on_the_results": {"notes": ["By their coarse meshes of k-points, the list's energies can be several meV off.", "Spins are parallel out to 5.49 Å, and opposed in all of the Ni–Ni pairs at 6.63 Å and in all at 7.18 Å.", "This is the lowest state found from 14 collinear starts. The list's distances and energies, per Ni, are from rougher runs with fewer k-points, on the structure relaxed from parallel spins. With the two compared states relaxed and with the full k-points, this state lies 18.7 meV per Ni below parallel spins. The list leaves out further states, from +10.9 up."]}}